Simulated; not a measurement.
{"formula": "Np3CmO8", "space_group": "P-1", "property": "magnetic ground state among collinear orders", "method": {"name": "r²SCAN+U (U = 1 eV on Np)", "program": "dft", "known_error": "Our tests don't give its error for the magnetic order of a compound of Np or Pu, and it can choose the wrong order, or give one to a crystal that really has none."}, "notes": ["The moments are spins alone, and a site's is that within a sphere whose radius is about 0.4 of its atom's shortest bond.", "A label such as Np1 counts that element's sites, in the structure's order.", "The values with spin–orbit coupling rest on a further run, with no atom moved and the spins started along c. All the others leave it out. A small change in an actinide's spin doesn't show that the coupling matters little.", "Nearly all the compounds of Cm from which the hull is built are copies of like elements' compounds, so a missing competing phase is likelier than usual.", "The moments on neptunium are the spins alone, without the orbital moment, which opposes the spin and is usually as large or larger. The real moments on neptunium, and their order, may be quite different, or they may vanish.", "The ground state's two gaps alone don't show whether spin–orbit coupling has inverted the bands.", "With spin–orbit coupling a gap in r²SCAN+U is usually too narrow, unless the bands are inverted, so it needn't be nearer the real one than the gap without.", "With a U, an order of the f orbitals can distort a crystal far more than it really does."], "caution": "Some of these results are doubtful; see the notes after them.", "structure": {"cell": {"a": 3.864, "b": 6.771, "c": 12.53, "alpha": 100.96, "beta": 90.44, "gamma": 90.95}, "sites": [["Np", "1a", 0, 0, 0], ["Np", "1e", 0.5, 0.5, 0], ["Np", "2i", 0.0011, 0.2486, 0.7497], ["Np", "2i", 0.4949, 0.7508, 0.7506], ["Cm", "1f", 0.5, 0, 0.5], ["Cm", "1g", 0, 0.5, 0.5], ["O", "2i", 0.002, 0.8033, 0.4291], ["O", "2i", 0.0077, 0.3074, 0.943], ["O", "2i", 0.0158, 0.0671, 0.1872], ["O", "2i", 0.0173, 0.5742, 0.7021], ["O", "2i", 0.4866, 0.8158, 0.9319], ["O", "2i", 0.4878, 0.5573, 0.1843], ["O", "2i", 0.4888, 0.0614, 0.7007], ["O", "2i", 0.4887, 0.3095, 0.4212]], "relaxed_in": "r²SCAN+U (U = 1 eV on Np)", "starting_structure": "a guess, made by putting other elements into another crystal's structure, with its cell estimated from like compounds, by learned potentials and a fit to DFT's volumes"}, "values": {"magnetic_order": "ferromagnetic", "kind_of_order_is_decided_in_this_method": true, "net_moment_μB_per_formula_unit": 15.0, "magnetisation_T": 1.09, "site_moments_μB": {"Np1": 2.63, "Np2": 2.63, "Np3": 2.58, "Np4": 1.94, "Cm2": 6.4, "Cm1": 6.42, "O3": -0.04, "O8": -0.07, "O2": -0.04, "O5": -0.05, "O4": -0.04}, "with_spin_orbit": {"sizes_of_spin_moments_μB": {"Np": {"from": 1.83, "to": 2.51}, "Cm": 6.22}, "net_spin_moment_μB_per_formula_unit": 14.48}, "without_it_on_the_same_k_points": {"sizes_of_spin_moments_μB": {"Np": {"from": 1.94, "to": 2.63}, "Cm": 6.41}, "net_spin_moment_μB_per_formula_unit": 15.0}, "list_of_orders_from_another_structure_or_filling": [{"order": "parallel spins", "energy_meV_per_magnetic_atom": 0}, {"order": "spins opposed in none of the Cm–Np pairs at 3.78 Å, all of the Np–Np pairs at 3.81 Å, none of the Cm–Np pairs at 3.84 Å and all of the Np–Np pairs at 5.43 Å", "energy_meV_per_magnetic_atom": 8.2}, {"order": "spins opposed in half of the Cm–Np pairs at 3.78 Å, half of the Np–Np pairs at 3.81 Å, half of the Cm–Np pairs at 3.84 Å and half of the Np–Np pairs at 5.43 Å", "energy_meV_per_magnetic_atom": 10.3}, {"order": "Cm opposed to Np (spins opposed in all of the Cm–Np pairs at 3.78 Å, none of the Np–Np pairs at 3.81 Å, all of the Cm–Np pairs at 3.84 Å and none of the Np–Np pairs at 5.43 Å)", "energy_meV_per_magnetic_atom": 12.1}]}, "ground_state": {"method": "r²SCAN+U", "program": "dft", "energy_above_hull_meV_per_atom": 15}, "notes_on_the_results": {"notes": ["By their coarse meshes of k-points, the list's energies can be several meV off.", "The runs in the list of orders had another structure, spin state or filling of the orbitals than the ground state, so their energies don't measure the coupling of its spins.", "The crystal's relaxation began in space group R-3m with 12 atoms in the primitive cell, and didn't keep that symmetry.", "This is the lowest state found from 14 collinear starts. The list's distances and energies, per Np or Cm atom, are from rougher runs with fewer k-points, on the structure to which parallel spins first relaxed. With the two compared states relaxed and with the full k-points, the best other state (spins opposed in all of the Cm–Np pairs at 3.78 Å, none of Np–Np at 3.81 Å, none of Cm–Np at 3.84 Å and none of Np–Np at 5.43 Å) lies 9.2 meV per Np or Cm atom higher. The list leaves out further states, from +11.4 up.", "Parallel spins gain 42 meV per Np or Cm atom by a distortion that changes the crystal's symmetry, to which an opposed order led, and the comparison allows for that. Much of that gain may come from another filling of the f orbitals, and not from the atoms' moves.", "The electrons with a U may settle in several states, and this is the lowest that a search found in this cell. The orbitals with a U have less symmetry than the starting structure, and the atoms were free to follow. A run that starts from free atoms' orbitals, with high parallel spins, ends instead in a metal. Before DFT's relaxation, which may have begun from a structure that a learned potential had relaxed, that lies 4 meV per atom above the lowest state that a search of the orbitals finds."]}}